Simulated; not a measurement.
{"formula": "La2PtZn", "space_group": "P2_1/m", "property": "optical response and colour of a metal", "method": {"name": "r²SCAN", "program": "dft", "known_error": "In our tests on 21 metals, its reflectance near 633 nm missed the measured one by 4 percentage points in the median, but by 19 to 28 in copper, TiN and AuAl₂, and in an earlier test by 38 in VN."}, "notes": ["The spectrum is that of independent particles, without local fields or spin–orbit coupling. The free electrons' damping isn't calculated, but taken as 0.1 eV. The transitions between bands are smeared by 0.1 eV, and their lifetimes, which would smooth peaks and dips, are left out.", "A reflectance is a flat surface's at normal incidence, and the colour is that of its mirror reflection in daylight. They and ε are means over polarisations. The film is free-standing and has that mean ε, and the sunlight is AM1.5G. The sphere is far smaller than the wavelength, and a value for a range is a mean over photon energy.", "r²SCAN misplaces the f levels of La, so the transitions from or to them are unreliable.", "The lowest plasmon is taken as the first energy at which ε₁ rises through zero with an ε₂ under 2, or under 5 if that zero is sharp. The strongest peak of energy loss can lie far higher. Over 8 eV ε₁ often grazes zero, so the plasmon can be many eV wide, and another zero could have counted. Its energy hasn't been tested against measurement."], "caution": "The crystal's structure or ground state is in some doubt; see the notes after the results.", "values": {"unscreened_plasma_energy_of_free_electrons_eV": 3.36, "least_unscreened_plasma_energy_over_polarisations_eV": 3.19, "polarisation_of_plasmon_and_onset": "in the direction in which the crystal conducts best", "lowest_plasmon_eV": 12.01, "interband_onset_eV": null, "reflectance_percent": {"450 nm": 42, "550 nm": 53, "633 nm": 62, "650 nm": 63}, "permittivity_at_633_nm": {"ε1": -8.0, "ε2": 11}, "interband_ε2": {"0.5 eV": 85, "0.75 eV": 52, "1 eV": 40, "1.25 eV": 31, "1.5 eV": 22, "2 eV": 10, "3 eV": 7.0, "5 eV": 6.4}, "plasmonic_quality_−ε1/ε2_at_633_nm": 0.73, "colour_CIELAB": {"L*": 78, "a*": 3, "b*": 12, "C*": 12}, "sunlight_absorbed_by_an_opaque_piece_percent": 38, "daylight_through_a_10_nm_film_percent": 41, "width_of_hyperbolic_range_eV": 0.0, "absorption_of_a_small_sphere_in_water_um2_per_um3": {"400 to 700 nm": 28, "700 to 1350 nm": 5.0}, "mean_interband_ε2_from_800_to_2500_nm": 43}, "structure": {"cell": {"a": 6.134, "b": 4.606, "c": 7.98, "beta": 110.67}, "sites": [["La", "2e", 0.2221, 0.25, 0.4383], ["La", "2e", 0.2353, 0.25, 0.9211], ["Pt", "2e", 0.6339, 0.25, 0.2862], ["Zn", "2e", 0.6597, 0.25, 0.788]], "relaxed_in": "r²SCAN", "starting_structure": "a calculated one from the Alexandria database"}, "ground_state": {"method": "r²SCAN", "program": "dft", "energy_above_hull_meV_per_atom": 24, "magnetic_order": "none"}, "notes_on_the_results": {"notes": ["The free electrons' plasma energy is 3.36 eV (3.6 at 18° from a, 3.3 along b and 3.2 at 39° from c). The plasmon is given for light polarised in the direction in which the crystal conducts best. That polarisation's ε₁ first rises through zero at 3.10 eV, but with an ε₂ of 5.8 that is too damped to count as a plasmon. The lowest zero that is sharp, or has little loss, is the plasmon at 12.01 eV.", "Up to 8 eV, the mean ε₂ of the transitions between bands has a local peak of 11 at 3.9 eV. For light polarised in the direction in which the crystal conducts best, the ε₂ of the transitions between bands is already over 1 at 0.3 eV, the lowest energy that is looked at, so no onset is given. A clear window, in which it stays under 1 just above the plasmon, is looked for only where the plasmon lies under 5 eV.", "At 633 nm, by axis, ε is −12 + 13i at 3° from c, −6.4 + 11i nearly perpendicular to the bc plane and −5.5 + 9.3i along b. Depending on the polarisation, the reflectance runs from 57 to 70%, a contrast of 13 points.", "Between 0.5 and 5 eV, a small sphere of it in water absorbs with its most prominent peak at 3.04 eV, where its cross-section for each volume is 39 μm² per μm³ and ε is −0.53 + 6.2i for the polarisation that absorbs most. By 5 eV that cross-section has risen further, to 80. The sphere's plasmon needs ε₁ near −3.5 and a small ε₂.", "From 3.88 eV to 4.09 eV, ε₁ is negative for one polarisation and positive for another, and that is the widest of several such stretches. But to count as hyperbolic it has to be larger in size than ε₂ in both, and no such range is 0.05 eV wide. Within that stretch it comes nearest at 3.97 eV, where ε is −0.98 + 11i at 49° from a and 0.96 + 9.7i at 28° from c.", "The remaining notes are on the crystal's structure and ground state.", "Learned potentials relaxed some other structures of this formula and put them higher, and DFT didn't calculate them, so one may still be lower."]}, "run_times": {"this_property": ["r²SCAN single point with independent-particle optics (8 atoms, 294 k-points, 147-point k-mesh for the optics, 170 bands, k·p interpolation between the k-points): 2.8 min on 4 vCPUs (AMD EPYC)."]}}